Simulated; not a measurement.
{"formula": "C12H8CuN4S2", "space_group": "C2/c", "property": "Bader charges", "method": {"name": "r²SCAN+rVV10, with Bader's analysis of the density", "program": "our DFT code", "known_error": "In our tests on over 100 crystals, our DFT code's and VASP's mean charges of an element differed by 0.01 e in the median, and by about 0.3 e at most, in perchlorates, where our DFT code's match a calculation with all the electrons."}, "notes": ["Sites are numbered by element in the order of the structure's list, and are given only where an element's atoms differ by 0.05 e or more.", "A Bader charge is not an oxidation state: in a salt it's usually smaller, and in an alloy it also counts how the atoms share the space.", "Our own script averages the atoms' charges, and gives any maximum of the density on a bond between two like atoms of a non-metal or metalloid to those atoms.", "The remaining notes are on the crystal's structure and ground state.", "Without a U, the gap in r²SCAN+rVV10 of a compound with moments on an open d shell can be several times too narrow.", "r²SCAN+rVV10 can choose the wrong magnetic order, or give one to a crystal that really has none."], "caution": "The crystal's structure or ground state is in some doubt; see the notes after the results.", "structure": {"cell": {"a": 7.904, "b": 15.323, "c": 10.249, "beta": 93.5}, "sites": [["Cu", "4e", 0, 0.1033, 0.25], ["C", "8f", 0.0863, 0.2821, 0.2798], ["C", "8f", 0.0895, 0.2334, 0.6131], ["C", "8f", 0.1582, 0.1508, 0.6337], ["C", "8f", 0.1777, 0.3572, 0.3124], ["C", "8f", 0.1954, 0.0272, 0.9325], ["C", "8f", 0.1883, 0.3057, 0.646], ["N", "8f", 0.1325, 0.0201, 0.3533], ["N", "8f", 0.1532, 0.2021, 0.3021], ["H", "8f", 0.0386, 0.2419, 0.9289], ["H", "8f", 0.0852, 0.0929, 0.6088], ["H", "8f", 0.1226, 0.4212, 0.2961], ["H", "8f", 0.1419, 0.3716, 0.6305], ["S", "8f", 0.2212, 0.4064, 0.9592]], "relaxed_in": "r²SCAN+rVV10", "starting_structure": "a measured one from the Crystallography Open Database"}, "values": {"mean_charges_e": {"Cu": 1.17, "C": 0.26, "N": -1.38, "H": 0.11, "S": 0.19}, "charges_of_unlike_sites_e": {"C1": 0.52, "C2": -0.01, "C3": -0.01, "C4": 0.01, "C5": 0.52, "C6": 0.52, "N1": -1.44, "N2": -1.32}, "mean_basin_volumes_Å3": {"Cu": 11.1, "C": 10.2, "N": 14.8, "H": 6.0, "S": 33.1}}, "ground_state": {"method": "r²SCAN+rVV10", "program": "our DFT code", "energy_above_hull_meV_per_atom": 237, "magnetic_order": "ferromagnetic", "kind_of_order_is_decided_in_this_method": false}, "notes_on_the_results": {"notes": ["The remaining notes are on the crystal's structure and ground state.", "Its volume ends 6% smaller than in the measured structure from which it began. The calculation leaves out thermal and zero-point expansion.", "The magnetic order is undecided, since the lowest states are too close to rank with confidence."]}, "run_times": {"this_property": ["Our DFT code, r²SCAN+rVV10 single point with Bader charges (54 atoms, 72 k-points, spin-polarised): 94 s on 16 vCPUs (AMD EPYC)."]}}